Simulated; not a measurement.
{"formula": "RbMnPaSe4", "space_group": "P2_1/m", "property": "Bader charges", "method": {"name": "r²SCAN+rVV10, with Bader's analysis of the density", "program": "our DFT code", "known_error": "In our tests on over 100 crystals, our DFT code's and VASP's mean charges of an element differed by 0.01 e in the median, and by about 0.3 e at most, in perchlorates, where our DFT code's match a calculation with all the electrons."}, "notes": ["Sites are numbered by element in the order of the structure's list, and are given only where an element's atoms differ by 0.05 e or more.", "A Bader charge is not an oxidation state: in a salt it's usually smaller, and in an alloy it also counts how the atoms share the space.", "Our own script averages the atoms' charges, and gives any maximum of the density on a bond between two like atoms of a non-metal or metalloid to those atoms.", "The values leave out spin–orbit coupling.", "The remaining notes are on the crystal's structure and ground state.", "Few compounds of Pa have been made, so a missing competing phase is likelier than usual.", "Without a U, the gap in r²SCAN+rVV10 of a compound with moments on an open d shell can be several times too narrow.", "With spin–orbit coupling a gap in r²SCAN+rVV10 is usually too narrow, so it needn't be nearer the real one than the gap without.", "r²SCAN+rVV10 can choose the wrong magnetic order, or give one to a crystal that really has none."], "structure": {"cell": {"a": 6.72, "b": 6.801, "c": 9.361, "beta": 110.34}, "sites": [["Rb", "2e", 0.261, 0.25, 0.4503], ["Mn", "2e", 0.7255, 0.25, 0.8296], ["Pa", "2e", 0.269, 0.25, 0.9458], ["Se", "2e", 0.937, 0.25, 0.6664], ["Se", "2e", 0.9709, 0.25, 0.0902], ["Se", "4f", 0.4647, 0.515, 0.8]], "relaxed_in": "r²SCAN+rVV10", "starting_structure": "a calculated one from the Alexandria database"}, "values": {"mean_charges_e": {"Rb": 0.83, "Mn": 1.04, "Pa": 2.16, "Se": -1.01}, "charges_of_unlike_sites_e": {"Se1": -1.05, "Se2": -1.0, "Se3": -0.98}, "mean_basin_volumes_Å3": {"Rb": 29.1, "Mn": 13.4, "Pa": 20.6, "Se": 34.4}}, "ground_state": {"method": "r²SCAN+rVV10", "program": "our DFT code", "energy_above_hull_meV_per_atom": 64, "magnetic_order": "antiferromagnetic"}, "run_times": {"this_property": ["Our DFT code, r²SCAN+rVV10 single point with Bader charges (14 atoms, 96 k-points, spin-polarised): 2.3 min on 16 vCPUs (Intel Xeon)."]}}